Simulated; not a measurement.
{"film": "amorphous In–Ga–Zn oxide (In:Ga:Zn = 2:1:3)", "defect": "an oxygen vacancy", "method": "Plane-wave PAW DFT in VASP 6.6.1, with the potentials In_d, Ga_d_GW, Zn, O and H, at 450 eV, in a periodic amorphous cell of about 72 metal atoms, made self-consistent at the one k-point (¼, ¼, ¼). Each run begins with a rough one in PBEsol, which in a charged cell gives a BRMIX warning, as it starts from neutral atoms. Every run is a single point at a structure that r²SCAN relaxed in our DFT code, in a cell that a learned potential had quenched. A defect's structure is a minimum from a search about one site. It needn't be the lowest there, nor its charge the stable one. The cell has one defect for about 100 O, and a uniform background cancels any charge. Its O are matched to the perfect film's by the least movement, which also names any vacant site, and a distance from the defect is from the nearest of that site and its H. r²SCAN and LAK are meta-GGAs, and HSE06 is a screened hybrid. A shift is a core electron's binding energy, as XPS sees it, less its element's mean in the perfect cell. An initial-state shift has no hole, and is that of the depth of r²SCAN's 1s level, for the metals too. A shift with the hole comes from the cost in total energy of taking an electron from one atom's O 1s, In 3d, Ga 2p or Zn 2p shell and out of the cell, while the valence electrons relax, without spin, and the atoms and the other core electrons are held. That cost less the 1s level's depth is set against its mean over eight O, or two atoms of that metal, drawn at random from the perfect cell, and the difference is added to the initial-state shift. A defect's cell is aligned with the perfect one on the levels of the half of the atoms that lie furthest from the defect. The atoms described are any hydroxyl's O, the nearest metal to any H on metal and, where electrons are trapped, the nearby metal or pair of metals whose spheres gain most s electrons in r²SCAN. Beside an H, those must also match the metals that hold the electrons in our DFT code. If that leaves no O or no metal, the most changed one is added, which is that within 4 Å whose 1s level the defect moves most, up or down. In, Ga and Zn count as bonded to O within 2.65, 2.35 and 2.5 Å, and to H within 2.45, 2.2 and 2.25, and H to O within 1.3.", "film's_making": "The film is modelled by 7 cubic, periodic and stoichiometric cells of 162 atoms, with no surface and no hydrogen of their own. A learned potential cooled each from a melt, at 10 K/ps from 1,900 to 700 K, at no pressure. 3 more of this film's cells were dropped for beginning to crystallise. r²SCAN relaxed the cells to zero pressure, though a cube keeps a shear stress of about 1 GPa, and aged them: it put a vacancy (neutral, and +2) or a proton at each O, or a hydride beside each metal atom, relaxed, undid that and relaxed again, and kept any form that was over 0.04 eV lower with no O–O or metal–metal bond. A wider search can still find lower ones. A sputtered or ALD film isn't made so, and its structure may differ.", "known_errors": "An initial-state shift can have the wrong sign beside a defect: in our first 450 or so defects, r²SCAN's hole added 0.4 to 1.0 eV at a hydroxyl, and took 0.3 to 1.0 eV from a metal with trapped electrons, 0.2 ± 0.1 from a hydride's metal and 0.1 ± 0.2 from an O beside a vacancy. Beside a charged defect that was alone, with no free carriers, the shifts would be roughly 0.2 eV higher for each positive charge and lower for each negative one, which can be 100% of them, and that isn't added. The few drawn atoms leave the zero of the shifts with a hole unsure by about 0.04 eV, or 8% of a shift of 0.5 eV. In five defects' cells, a cutoff of 600 eV or four k-points moved r²SCAN's shifts by at most 0.01 eV, or 2% of their mean size. Between gases, such shifts were within about 5% of those of PySCF with all electrons, though each metal had only two or three gases. No larger cell was tried, and no second code has repeated a film.", "lab_check": "Against hydroxyls' measured O 1s shifts in eight crystalline hydroxides and oxyhydroxides, r²SCAN's were 14% (0.16 eV) off on average, mostly too small, which passes our bar of 25%. LAK's and HSE06's were 12% off. In amorphous InGaZnO₄, ZnGa₂O₄ and ZnAl₂O₄, seven separations of O 1s from a metal's line, less the same in that metal's own oxide, were 92% (0.23 eV) off in r²SCAN, which misses that bar, though the sources themselves scatter by 0.1 to 0.3 eV. The shifts of metal–metal bonds in GaSe and InSe had the right sign and were 33% too small, but are too few for a test. No shift at a vacancy or a hydride was checked.", "series": "XPS shifts: oxygen vacancies in amorphous In–Ga–Zn oxide (In:Ga:Zn = 2:1:3)", "cell": {"name": "cell 2, site 155", "atoms_with_no_defect": "In24 Ga12 Zn36 O90", "side_Å": 12.63, "film's_density_g/cm³": 6.06}, "charge": "0", "metals_about_the_vacant_site_in_the_perfect_film": "InGaZn2", "atoms_within_4_Å_of_the_defect_or_described_below,_by_their_numbers_in_this_cell,_xyz_in_Å": "the vacant site: 0.00 0.00 0.00; O 146: -1.01 1.15 -0.76; Zn 60: -0.34 1.21 1.16; In 14: 1.27 -1.02 0.63; Ga 30: 0.55 0.83 -1.74; O 128: -0.84 -1.77 -1.33; Zn 64: -2.15 -0.44 -0.95; O 83: 2.29 0.25 -1.29; O 113: -1.11 -2.46 1.62; O 133: 0.96 2.50 1.79; O 82: 1.01 2.63 -1.67; O 78: -2.19 1.61 1.95; O 103: 1.34 -3.07 -0.05; O 136: 0.18 0.18 -3.41; O 151: 1.47 -0.83 3.00; Zn 70: -1.23 3.08 -1.23; O 84: -3.42 -0.80 0.42; In 13: -0.75 -3.47 -0.18; In 1: 2.92 2.29 -0.57; Zn 37: -0.01 -2.21 3.11; O 100: -2.44 -0.34 -2.95; O 99: 3.36 -1.57 1.05", "about_this_form": ["In r²SCAN this form's highest filled level lies over the conduction edge or within 0.3 eV of it, so in a larger cell the band may take its electrons.", "The film doesn't go back once this defect is undone, so its changes include a lasting rearrangement."], "atoms": [{"line": "O 1s of atom 151", "is": "the most changed O within 4 Å", "neighbours_(and_how_many_O_each_metal_has)": "Ga at 1.88 Å (5 O), Zn at 2.02 Å (5 O), In at 2.21 Å (6 O), In at 2.38 Å (4 O)", "from_the_defect_Å": 3.44, "in_the_perfect_film": "Ga at 1.88 Å (4 O), Zn at 2.07 Å (4 O), Zn at 2.10 Å (4 O), In at 2.17 Å (6 O)", "moved_from_there_Å": 0.92, "initial-state_shift_in_r²SCAN_eV": -0.2, "of_which_the_change_from_the_perfect_film_eV": -0.68, "shift_with_the_hole_eV": {"r²SCAN": -0.4, "LAK": -0.42, "HSE06": -0.44}}, {"line": "In 3d of atom 14", "is": "a metal with a share of the trapped electrons", "neighbours": "O at 2.17, 2.20, 2.38 and 2.52 Å; nearest metal Zn at 2.80 Å", "from_the_defect_Å": 1.74, "in_the_perfect_film": "O at 2.03, 2.17, 2.17, 2.22, 2.24 and 2.39 Å; nearest metal Zn at 2.89 Å", "moved_from_there_Å": 0.77, "s_electrons_gained_in_r²SCAN": 0.23, "initial-state_shift_in_r²SCAN_eV": 0.3, "of_which_the_change_from_the_perfect_film_eV": 0.03, "shift_with_the_hole_eV": {"r²SCAN": -0.47, "LAK": -0.48, "HSE06": -0.61}}, {"line": "Zn 2p of atom 60", "is": "a metal with a share of the trapped electrons", "neighbours": "O at 1.94, 2.03 and 2.05 Å; nearest metal In at 2.80 Å", "from_the_defect_Å": 1.71, "in_the_perfect_film": "O at 1.93, 1.99, 2.06 and 2.10 Å; nearest metal Zn at 2.97 Å", "moved_from_there_Å": 0.46, "s_electrons_gained_in_r²SCAN": 0.05, "initial-state_shift_in_r²SCAN_eV": 0.72, "of_which_the_change_from_the_perfect_film_eV": 0.2, "shift_with_the_hole_eV": {"r²SCAN": 0.14, "LAK": 0.08, "HSE06": 0.08}}], "other_atoms_within_4_Å": {"columns": "the atom (and its neighbours), its distance from the defect in Å, its initial-state shift in r²SCAN, and the change in that from the perfect film, in eV", "rows": ["O 146 (GaZn3, was InZn3) 1.70 0.44 0.45", "Ga 30 (4 O) 2.01 0.22 0.14", "O 128 (In2Zn, was In2Zn2) 2.37 -0.52 -0.19", "Zn 64 (4 O) 2.39 -0.02 0.01", "O 83 (In3Ga, was In2Ga) 2.64 0.70 0.47", "O 113 (InZn2, was In2Zn2) 3.15 -0.65 -0.50", "O 133 (Zn3) 3.22 -0.31 -0.16", "O 82 (In2GaZn) 3.28 -0.08 -0.23", "O 78 (InGaZn2) 3.35 0.43 -0.23", "O 103 (In3Ga, was In2Ga) 3.35 -0.55 -0.09", "O 136 (InGaZn2, was GaZn2) 3.42 0.27 -0.09", "Zn 70 (5 O) 3.53 0.12 -0.09", "O 84 (InGaZn2) 3.53 0.28 0.07", "In 13 (5 O) 3.55 -0.47 -0.49", "In 1 (5 O, was 6 O) 3.76 0.48 0.06", "Zn 37 (5 O, was 4 O) 3.82 -0.45 -0.48", "O 100 (InZn3, was InGaZn2) 3.84 -0.02 0.51", "O 99 (In2GaZn) 3.85 0.37 -0.41"]}, "initial-state_shifts_in_r²SCAN_of_the_cell's_89_O": {"mean_change_from_the_perfect_film_of_the_13_within_4_Å_eV": -0.08, "greatest_eV": {"here": 0.78, "at_the_same_sites_in_the_perfect_film": 0.79}, "number_over_+0.8_eV": {"here": 0, "at_the_same_sites_in_the_perfect_film": 0}}, "mean_seconds_for_one_hole_on_16_vCPUs,_with_the_last_two_starting_from_r²SCAN's_orbitals": {"the start in PBEsol": 281, "r²SCAN": 482, "LAK": 678, "HSE06": 3310}, "run_times": ["r²SCAN ground state, with core levels and field gradients, in VASP, 2 runs (161 to 162 atoms): 826 to 1,687 s each on 16 vCPUs (AMD EPYC, Intel Xeon).", "single points with a core hole in r²SCAN, then LAK, then HSE06, in VASP, 3 runs (161 atoms): 4,552 to 5,147 s each on 16 vCPUs (AMD EPYC).", "LAK ground state, with core levels and field gradients, in VASP (161 atoms): 832 s on 16 vCPUs (AMD EPYC).", "HSE06 ground state, with core levels and field gradients, in VASP (161 atoms): 3,142 s on 16 vCPUs (AMD EPYC)."]}